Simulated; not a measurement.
{"formula": "PaTl3Po4", "space_group": "Cmmm", "property": "band gap", "method": {"name": "HSE06, without phonons or spin–orbit coupling, but for the values that name the coupling", "program": "dft", "known_error": "In our three tests on gaps that end in an empty f level, HSE06 without spin–orbit coupling lay 0 to 1.1 eV above the measured optical gap."}, "notes": ["HSE06's band edges were sought on its k-mesh, at points where the ground state's bands lie at or near their edges, and where its own levels pointed to a narrower gap. So a place that symmetry doesn't fix is usually taken from those bands, and is only rough.", "The change that spin–orbit coupling makes to the gap is from HSE06 made self-consistent with it.", "Coordinates of k are in the reciprocal axes of the conventional cell.", "The remaining notes are on the crystal's structure and ground state.", "Nearly all the compounds of Po from which the hull is built are copies of like elements' compounds, so a missing competing phase is likelier than usual.", "Few compounds of Pa have been made, so a missing competing phase is likelier than usual."], "caution": "Some of these results are doubtful; see the notes after them.", "values": {"band_gap_eV": 0.55, "gap_type": "indirect", "valence_top_at": "zone-boundary point k = (0, 1, 0)", "conduction_bottom_at": "near k = (0, 0.67, 0.33)", "least_direct_gap_eV": 0.83, "least_direct_gap_at": "zone-boundary point k = (0, 1, 0)", "band_gap_with_spin_orbit_eV": 0.17, "least_direct_gap_with_spin_orbit_eV": 0.36}, "structure": {"cell": {"a": 9.827, "b": 13.385, "c": 4.6}, "sites": [["Pa", "2a", 0, 0, 0], ["Tl", "2b", 0.5, 0, 0], ["Tl", "4f", 0.25, 0.25, 0.5], ["Po", "4h", 0.2198, 0, 0.5], ["Po", "4i", 0, 0.2255, 0]], "relaxed_in": "r²SCAN+rVV10", "starting_structure": "a guess, made by putting other elements into another crystal's structure, with its cell estimated from like compounds, by learned potentials and a fit to DFT's volumes"}, "ground_state": {"method": "r²SCAN+rVV10", "program": "dft", "energy_above_hull_meV_per_atom": 22, "band_gap_eV": 0.12, "band_gap_with_spin_orbit_eV": 0.0, "magnetic_order": "none"}, "notes_on_the_results": {"notes": ["In so narrow a gap the coupling may have inverted the bands, which this calculation doesn't check.", "The remaining notes are on the crystal's structure and ground state.", "Spin–orbit coupling takes the ground state's density of states at the Fermi level from 0.00 to 0.57 per eV per atom."]}, "run_times": {"this_property": ["HSE06 single point with band energies, 6 runs (8 atoms): from 68 s (16 k-points, bands at 1 k-point) to 6.2 min (45 k-points, bands at 6 k-points) on 16 vCPUs (Intel Xeon), summing to 18 min.", "HSE06+SOC single point with band energies, 3 runs (8 atoms, 45 k-points): from 12 min (bands at 2 k-points) to 17 min (bands at 5 k-points) on 32 vCPUs (Intel Xeon), summing to 43 min.", "Together these used 28 vCPU-hours."]}}